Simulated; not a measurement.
{"formula": "V4Cr3Fe2", "space_group": "P-3m1", "property": "Bader charges", "method": {"name": "r²SCAN, with Bader's analysis of the density", "program": "our DFT code", "known_error": "In our tests on over 100 crystals, our DFT code's and VASP's mean charges of an element differed by 0.01 e in the median, and by about 0.3 e at most, in perchlorates, where our DFT code's match a calculation with all the electrons."}, "notes": ["Sites are numbered by element in the order of the structure's list, and are given only where an element's atoms differ by 0.05 e or more.", "A Bader charge is not an oxidation state: in a salt it's usually smaller, and in an alloy it also counts how the atoms share the space.", "Our own script averages the atoms' charges, and gives any maximum of the density on a bond between two like atoms of a non-metal or metalloid to those atoms.", "Electrons between the atoms, as in an electride, count as an atom's unless the density has a maximum there.", "The remaining notes are on the crystal's structure and ground state.", "r²SCAN puts the magnetic metals Cr, Fe and Co too low in energy beside many of their compounds, so one that has been made can seem unstable, most of all where that element is among its competing phases.", "r²SCAN can give a metal moments that are too large, or that the real one lacks, and can choose the wrong order."], "values": {"mean_charges_e": {"V": 0.59, "Cr": -0.19, "Fe": -0.91}, "charges_of_unlike_sites_e": {"V1": 0.56, "V2": 0.63, "Cr1": -0.29, "Cr2": -0.14}, "mean_basin_volumes_Å3": {"V": 11.2, "Cr": 13.4, "Fe": 15.0}}, "structure": {"cell": {"a": 4.156, "c": 7.664}, "sites": [["V", "2c", 0, 0, 0.3315], ["V", "2d", "1/3", "2/3", 0.1089], ["Cr", "1a", 0, 0, 0], ["Cr", "2d", "1/3", "2/3", 0.4417], ["Fe", "2d", "1/3", "2/3", 0.779]], "relaxed_in": "r²SCAN", "starting_structure": "a calculated one from the Alexandria database"}, "ground_state": {"method": "r²SCAN", "program": "our DFT code", "energy_above_hull_meV_per_atom": 46, "magnetic_order": "antiferromagnetic"}, "run_times": {"this_property": ["Our DFT code, r²SCAN single point with Bader charges (18 atoms, 576 k-points, spin-polarised): 89 s on 16 vCPUs (Intel Xeon)."]}}